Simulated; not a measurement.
{"formula": "Y4BiTeSe2", "space_group": "P2/m", "property": "electric field gradients and quadrupole couplings", "method": {"name": "r²SCAN+rVV10", "program": "dft", "known_error": "In our tests on 74 crystals, 83 quadrupole couplings of various elements lay typically 10% from the measured ones, and within 25% four times in five, though small ones can be far off."}, "notes": ["The gradients are for atoms at rest. Vzz is the tensor's principal value of largest size. A coupling is the size of eQVzz/h, for the isotope's tabulated quadrupole moment Q (Stone, IAEA, INDC(NDS)-0833, 2021, and for Bi arXiv:2503.19488). A site's number counts its element's sites in the structure's order. The gradients are calculated with harder PAW data than usual, which can change the gradients at elements other than Bi by about a tenth.", "Spin–orbit coupling is left out, which can move the gradients at and beside Bi and Te. In our tests it moved some heavy elements' by next to nothing, and Bi's in Bi₂Se₃ by over half."], "caution": "Some of these results are doubtful; see the notes after them.", "structure": {"cell": {"a": 7.291, "b": 4.206, "c": 7.381, "beta": 109.21}, "sites": [["Y", "2m", 0.2368, 0, 0.7203], ["Y", "2n", 0.2562, 0.5, 0.2763], ["Bi", "1a", 0, 0, 0], ["Te", "1e", 0.5, 0.5, 0], ["Se", "1f", 0, 0.5, 0.5], ["Se", "1g", 0.5, 0, 0.5]], "relaxed_in": "r²SCAN+rVV10", "starting_structure": "a calculated one from the Alexandria database"}, "values": {"sites": {"Y1": {"Vzz_1e21_V_per_m2": -1.61, "asymmetry": 0.04}, "Y2": {"Vzz_1e21_V_per_m2": 1.72, "asymmetry": 0.11}, "Bi": {"Vzz_1e21_V_per_m2": -1.91, "asymmetry": 0.9, "Vzz_axis": "along b", "isotope": "209Bi", "quadrupole_coupling_size_MHz": 19.5, "highest_NQR_line_MHz": 3.03}, "Te": {"Vzz_1e21_V_per_m2": 5.58, "asymmetry": 0.31}, "Se1": {"Vzz_1e21_V_per_m2": -2.63, "asymmetry": 0.3}, "Se2": {"Vzz_1e21_V_per_m2": -2.48, "asymmetry": 0.17}}}, "ground_state": {"method": "r²SCAN+rVV10", "program": "dft", "energy_above_hull_meV_per_atom": 32, "magnetic_order": "none"}, "notes_on_the_results": {"notes": ["At Bi, a coarser mesh of k-points changes the gradient by 5%.", "By Löwdin's projections, Bi's p orbital along the axis of Vzz holds 1.32 electrons, and the two across it 1.33 each on average. These counts move charge from anions to cations, so they compare only between sites with like neighbours, and to about 0.03 electron. In our tests an imbalance of under 0.2 electron followed the gradient poorly.", "At Y1, Y2, Te, Se1 and Se2, a coarser mesh of k-points may change the gradient by up to a quarter, or by 0.04 × 10²¹ V/m² where it is small.", "Where the asymmetry is near 1, Vzz's sign and axis say little."]}, "run_times": {"this_property": ["r²SCAN+rVV10 single point with electric field gradients, 2 runs (8 atoms, 800 eV cutoff): 63 s (960 k-points) and 83 s (1,936 k-points) on 16 vCPUs (AMD EPYC).", "r²SCAN+rVV10 single point (8 atoms, 420 k-points): 18 s on 16 vCPUs (AMD EPYC).", "Together these used 44 vCPU-minutes."]}}